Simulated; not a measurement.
{"formula": "Gd2Re3B6", "space_group": "C2/c", "property": "Mössbauer parameters", "of": {"nucleus": "155Gd"}, "method": {"name": "r²SCAN", "program": "dft", "known_error": "In our tests its isomer shifts missed 17 measured ones by 0.02 mm/s on average, of a range of 0.7."}, "notes": ["The parameters are for atoms at rest. Velocities are for the γ ray of 86.5 keV. The coupling is eQVzz, for the ground level's tabulated quadrupole moment Q of +1270 mb (Stone, IAEA, INDC(NDS)-0833, 2021).", "The isomer shift is against a source in SmPd₃, from the density at the nucleus by a straight line that is fitted to the measured shifts of 17 sites. Thirteen of those sites are in closely related silicides, and none is in an oxide. In our tests on three metals, Vzz was 0.4 to 1.6 times the measured one.", "Spin–orbit coupling is left out, which can move the gradients at and beside Gd and Re. In our tests it moved some heavy elements' by next to nothing, and Bi's in Bi₂Se₃ by over half.", "The gradients are those of the magnetic state, whose order, uneven filling of the orbitals or slight distortion can give a site a gradient or an asymmetry that the structure's symmetry forbids.", "Where the asymmetry is near 1, the signs and Vzz's axis say little.", "The remaining notes are on the crystal's structure and ground state.", "r²SCAN can choose the wrong magnetic order in a metal."], "caution": "The crystal's structure or ground state is in some doubt; see the notes after the results.", "values": {"sites": {"Gd": {"isomer_shift_mm_per_s": 0.51, "quadrupole_coupling_mm_per_s": -7.14, "Vzz_1e21_V_per_m2": -16.2, "asymmetry": 0.88, "Vzz_axis": "at 33° to its shortest bond (to B)"}}}, "structure": {"cell": {"a": 6.779, "b": 10.438, "c": 7.507, "beta": 91.06}, "sites": [["Gd", "8f", 0.229, 0.1728, 0.1761], ["Re", "4e", 0, 0.9131, 0.25], ["Re", "8f", 0.1014, 0.4086, 0.4114], ["B", "8f", 0.1039, 0.0462, 0.4655], ["B", "8f", 0.1271, 0.2138, 0.5207], ["B", "8f", 0.1995, 0.4517, 0.1307]], "relaxed_in": "r²SCAN", "starting_structure": "a calculated one from the Open Quantum Materials Database"}, "ground_state": {"method": "r²SCAN", "program": "dft", "energy_above_hull_meV_per_atom": 0, "magnetic_order": "ferromagnetic", "kind_of_order_is_decided_in_this_method": false}, "notes_on_the_results": {"notes": ["No hyperfine field is given, since in our tests at Eu and Gd its contact part was 3 to 8 times the whole measured field.", "The remaining notes are on the crystal's structure and ground state.", "The magnetic order is undecided, since the lowest states are too close to rank with confidence."]}, "run_times": {"this_property": ["r²SCAN single point with electric field gradients, 2 runs (22 atoms, spin-polarised): 1.7 min (360 k-points) and 2.5 min (700 k-points) on 16 vCPUs (AMD EPYC)."]}}